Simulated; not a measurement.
{"title": "Infrared bands before and after a step. Later ligand exchange, on amorphous SiO₂ with 4.1 OH per nm²: first SiCl₄ binds at O–H and loses Cl as HCl; and in this step the grafted group loses Cl as HCl to another O–H", "sort": "later ligand exchange", "process": "Steps of this sort occur in a precursor's half-cycle of atomic layer deposition. These molecules and this surface are one of many combinations that were calculated for comparison, and need not be a working process.", "equation": "O–H* + O–SiCl₃* → (O)₂SiCl₂* + HCl", "notation": "A star marks what is bound to the surface. The atoms before a grafted atom count the surface's hydrogens that its ligands have taken, and it may be bonded to more.", "surface": "amorphous SiO₂ with 4.1 OH per nm², carrying the product of O–H* + SiCl₄ → O–SiCl₃* + HCl. Its Si atom is bonded to one O of the face's own", "molecules": ["SiCl₄, silicon tetrachloride", "HCl, hydrogen chloride"], "series": [{"series": "on several surfaces: first SiCl₄ binds at X–H and loses Cl as HCl; and in this step the grafted group loses Cl as HCl to another X–H", "what_changes": "the surface", "here": "amorphous SiO₂ with 4.1 OH per nm²"}, {"series": "on amorphous SiO₂ with 4.1 OH per nm²: first MCl₄ binds at O–H and loses Cl as HCl; and in this step the grafted group loses Cl as HCl to another O–H", "what_changes": "the central atom M", "here": "Si"}, {"series": "on amorphous SiO₂ with 4.1 OH per nm²: first SiL₄ binds at O–H and loses L as HL; and in this step the grafted group loses L as HL to another O–H", "what_changes": "the ligand L", "here": "Cl"}, {"series": "on amorphous SiO₂ with 4.1 OH per nm²: first a precursor of Si binds at O–H and loses Cl as HCl; and in this step the grafted group loses Cl as HCl to another O–H", "what_changes": "the rest of the precursor", "here": "SiCl₄"}, {"series": "on amorphous SiO₂ with 4.1 OH per nm²: SiCl₄ loses one Cl after another, the first as it arrives from the gas", "what_changes": "the number of ligands already lost", "here": 1}], "method": {"structures": "The slab was cut from a glass that the learned potential PET-MAD-S 1.6 quenched from the melt, and that r²SCAN+rVV10 relaxed to zero stress. Its lower part is held, and the cut bonds there are capped with H or OH. That potential chose which silanols to condense, and annealed the top, and r²SCAN+rVV10 then chose among several forms. This is one patch of 1.5 nm² of one glass, whose sites differ from each other and from other patches'. It has strained small rings, and hollows about 5 Å deep. The first exchange was kept to silanols with another Si's within 3.2 Å, so that a second is in reach. A learned potential (or in a few steps a rule) proposed the step's product, and r²SCAN+rVV10 in our DFT code relaxed it and the surface before the step. Lower forms may exist. The periodic cell is 12.05 by 12.04 Å at 91°, with about 10 Å of vacuum along z. For this record each method relaxed all but the 34 held atoms again, in that same cell, by our quasi-Newton optimiser on VASP's forces, to 0.015 eV/Å unless a doubt says otherwise.", "dft": "Plane-wave PAW DFT in VASP 6.6.1, with a cutoff of 520 eV, the Γ point alone, Gaussian smearing of 0.01 eV, a dipole correction, and no spin unless a note says so. A value is r²SCAN+rVV10's unless it names another method.", "vibrations": "Each method's force constants are from central differences of its forces, at ±0.03 Å, or ±0.015 Å for an H on C, N, O, F or another H. Only the atoms whose positions are listed move: the added and the reacting groups, some other groups whose bond to H the step stretches, shortens or turns, and some of the atoms that hold them. The others are held in place, and atoms that a translation of the slab relates share their constants.", "bands": "A band gathers nearby modes with one assignment, and gives their summed intensity and their mean wavenumber, weighted by the intensities of r²SCAN+rVV10's modes. Another method's modes, and those with every moving H replaced by D, are matched by overlap, and left out where that is poor. Modes under 300 cm⁻¹ aren't given, nor the slab's own, nor most that are dark because like groups move out of phase. A band's coupling is the kinetic energy that the held neighbours would have as free masses, as a share of its own. It's stated from 4%, where the band is less sure, and the band is left out from 8%, or from 30% for a ligand's own motion. Some that are given still lie among the slab's own phonons, and would mix with them.", "assignments": "Our code makes the assignments, by each bond's share of the potential energy and the bends' kinetic energies. Shares are rough for bends, and for bonds in a ring or a bridge, so a name with a share under half is unsure too. “On” lists a group's bonded neighbours, and a dash says nothing of a bond's order. Symmetric and antisymmetric compare a bridge's bonds to like atoms, and otherwise the like bonds of the atom that is named first. A skeletal bend changes the directions of the named atom's bonds to heavy atoms. Its share is scaled down above 1100 cm⁻¹, where such motion is mostly recoil. A group is called hydrogen-bonded if its H points towards a C, N, O or F within 2.2 Å, and weakly so within 2.6 Å. Those limits are 2.3 and 2.9 Å for a heavier chalcogen or halogen, and 1.8 and 2.05 Å for a hydride. A force constant is the Cartesian one between the bond's two atoms, along the bond, and not a valence one.", "intensities": "An intensity is the usual double-harmonic one, per mole of cells, for only the named directions of the field. The normal one is from the slope of the whole cell's dipole, so it includes the slab's screening, and is that for a field in the vacuum. That slope is found from the forces in fields of ±0.1 V/Å in PBEsol, and otherwise from the displacements. The in-plane one sums both directions, from PBEsol's Born charges by perturbation theory, with no dipole correction. These are rough on so few k-points, and what their sum misses zero by is taken off the slab's own heavy atoms. ", "anharmonicity": "“With anharmonicity” is an estimate for stretches of H, which takes each bond as a Morse oscillator whose exponent is from DFT's forces at ±0.06 Å, with one exponent for all of a carbon's H. It's rough for hydrogen-bonded groups."}, "known_errors": ["Against 27 measured bands of groups on oxides and nitrides, mostly as powders or films, r²SCAN+rVV10's wavenumbers (with anharmonicity for stretches of H, and otherwise harmonic) are a median 1.5% off, or 27 cm⁻¹, with 11 too high. 25 are within 6%, and the worst is 9% off. Of 24 differences of 20 cm⁻¹ or more between like bands, 19 have the right sign, and their median error is 60%. 2 more measured bands couldn't be matched with a calculated one. 1 hadn't finished, and couldn't turn the verdict. That missed our marks, which were a median of 2.5%, nine in ten within 6%, four signs in five, and differences to 50%.", "Intensities weren't checked on surfaces. In 21 measured bands of 8 small gases, r²SCAN+rVV10's are a median 18% off, and lie between 0.7 and 1.6 times the measured ones, which are themselves unsure by 10 to 20%.", "The former's intensities of over 10 km/mol changed by a median of under 1% (at most 87%).", "The former's intensities of over 10 km/mol changed by a median 3% (at most 25%).", "Wavenumbers are unscaled, and are for this one structure at rest, with its periodic images moving in phase. Overtones, Fermi resonances, line widths, temperature, other conformers and sites, and coupling to groups that are held are all left out."], "before_the_step": {"moving_atoms": "Si₄H₂O₃Cl₃", "modes_given": "8 of 36", "bands": [{"assignment": "O–H stretch of hydrogen-bonded OH on Si", "at": "O96", "modes": 1, "harmonic_per_cm": {"r²SCAN+rVV10": 3745, "rev-vdW-DF2": 3590, "PBEsol": 3559}, "with_anharmonicity_per_cm": 3549, "harmonic_with_D_per_cm": 2726, "bond_Å": {"r²SCAN+rVV10": 0.965, "rev-vdW-DF2": 0.977, "PBEsol": 0.98}, "force_constant_eV_per_Å2": 47.7, "hydrogen_bond": "2.10 Å from H to O"}, {"assignment": "O–H stretch of hydrogen-bonded OH on Si", "at": "O98", "modes": 1, "harmonic_per_cm": {"r²SCAN+rVV10": 3490, "rev-vdW-DF2": 3340, "PBEsol": 3228}, "with_anharmonicity_per_cm": 3249, "harmonic_with_D_per_cm": 2544, "normal_intensity_km_per_mol": {"r²SCAN+rVV10": 0.0, "rev-vdW-DF2": 0.2, "PBEsol": 0.2}, "bond_Å": {"r²SCAN+rVV10": 0.976, "rev-vdW-DF2": 0.989, "PBEsol": 0.997}, "force_constant_eV_per_Å2": 41.9, "hydrogen_bond": "1.69 Å from H to O"}, {"assignment": "antisymmetric Si–O stretch of O on two Si", "at": "O100", "modes": 1, "harmonic_per_cm": {"r²SCAN+rVV10": 1111, "rev-vdW-DF2": 1073, "PBEsol": 1090}, "harmonic_with_D_per_cm": 1102, "bond_Å": {"r²SCAN+rVV10": 1.622, "rev-vdW-DF2": 1.64, "PBEsol": 1.639}, "force_constant_eV_per_Å2": 25.5}, {"assignment": "bend of OH on Si", "at": "O96 O98", "share_percent": 50, "mixed_with": "Si–O stretch of OH on Si (20%)", "modes": 1, "harmonic_per_cm": {"r²SCAN+rVV10": 1065, "rev-vdW-DF2": 1034, "PBEsol": 1049}}, {"assignment": "Si–O stretch of OH on Si", "at": "O98", "share_percent": 40, "mixed_with": "bend of OH on Si (31%); motion of the slab's own bonds (17%)", "modes": 1, "harmonic_per_cm": {"r²SCAN+rVV10": 1035, "rev-vdW-DF2": 1014, "PBEsol": 1025}, "bond_Å": {"r²SCAN+rVV10": 1.597, "rev-vdW-DF2": 1.609, "PBEsol": 1.604}, "force_constant_eV_per_Å2": 31.9}, {"assignment": "bend of OH on Si", "at": "O98", "share_percent": 53, "mixed_with": "Si–O stretch of OH on Si (27%)", "modes": 1, "harmonic_per_cm": {"r²SCAN+rVV10": 975, "rev-vdW-DF2": 959, "PBEsol": 972}}, {"assignment": "Si–O stretch of OH on Si", "at": "O96", "modes": 1, "harmonic_per_cm": {"r²SCAN+rVV10": 936, "rev-vdW-DF2": 904, "PBEsol": 907}, "harmonic_with_D_per_cm": 927, "bond_Å": {"r²SCAN+rVV10": 1.628, "rev-vdW-DF2": 1.642, "PBEsol": 1.642}, "force_constant_eV_per_Å2": 26.2}, {"assignment": "symmetric Si–Cl stretch of Cl on Si", "at": "Cl102 Cl103 Cl104", "share_percent": 80, "coupling_percent": 22, "modes": 1, "harmonic_per_cm": {"r²SCAN+rVV10": 458, "rev-vdW-DF2": 439, "PBEsol": 448}, "harmonic_with_D_per_cm": 457, "bond_Å": {"r²SCAN+rVV10": 2.022, "rev-vdW-DF2": 2.036, "PBEsol": 2.027}, "force_constant_eV_per_Å2": 16.2}], "strongest_left_out_for_their_coupling": ["torsion of OH on Si", "antisymmetric Si–Cl stretch of Cl on Si", "symmetric Si–O stretch of O on two Si", "skeletal bend at Si on three Cl and O"], "positions_Å": "Si72 8.22 6.49 13.47; Si74 7.40 1.85 13.62; Si79 11.21 6.65 13.59; O96 8.30 5.13 14.38; H97 9.15 4.99 14.81; O98 7.34 2.75 14.94; H99 7.50 3.70 14.81; O100 11.21 5.38 14.62; Si101 12.12 4.49 15.61; Cl102 13.09 5.64 16.95; Cl103 13.43 3.39 14.55; Cl104 10.81 3.26 16.58"}, "after_the_step": {"moving_atoms": "Si₄HO₃Cl₂", "modes_given": "6 of 30", "bands": [{"assignment": "O–H stretch of hydrogen-bonded OH on Si", "at": "O98", "modes": 1, "harmonic_per_cm": {"r²SCAN+rVV10": 3693, "rev-vdW-DF2": 3540, "PBEsol": 3480}, "with_anharmonicity_per_cm": 3482, "harmonic_with_D_per_cm": 2690, "bond_Å": {"r²SCAN+rVV10": 0.966, "rev-vdW-DF2": 0.978, "PBEsol": 0.983}, "force_constant_eV_per_Å2": 46.7, "hydrogen_bond": "1.87 Å from H to O"}, {"assignment": "antisymmetric Si–O stretch of O on two Si", "at": "O100", "modes": 1, "harmonic_per_cm": {"r²SCAN+rVV10": 1052, "rev-vdW-DF2": 1011, "PBEsol": 1022}, "harmonic_with_D_per_cm": 1051, "bond_Å": {"r²SCAN+rVV10": 1.626, "rev-vdW-DF2": 1.64, "PBEsol": 1.637}, "force_constant_eV_per_Å2": 25.6}, {"assignment": "Si–O stretch of OH on Si", "at": "O98", "share_percent": 66, "mixed_with": "motion of the slab's own bonds (19%)", "modes": 1, "harmonic_per_cm": {"r²SCAN+rVV10": 1025, "rev-vdW-DF2": 999, "PBEsol": 1014}, "harmonic_with_D_per_cm": 997, "normal_intensity_km_per_mol": {"r²SCAN+rVV10": 0.0, "rev-vdW-DF2": 12, "PBEsol": 19}, "bond_Å": {"r²SCAN+rVV10": 1.6, "rev-vdW-DF2": 1.613, "PBEsol": 1.608}, "force_constant_eV_per_Å2": 31.3}, {"assignment": "antisymmetric Si–O stretch of O on two Si", "at": "O96", "modes": 1, "harmonic_per_cm": {"r²SCAN+rVV10": 976, "rev-vdW-DF2": 938, "PBEsol": 946}, "harmonic_with_D_per_cm": 972, "bond_Å": {"r²SCAN+rVV10": 1.644, "rev-vdW-DF2": 1.659, "PBEsol": 1.658}, "force_constant_eV_per_Å2": 22.6}, {"assignment": "bend of OH on Si", "at": "O98", "share_percent": 58, "mixed_with": "Si–O stretch of OH on Si (20%)", "modes": 1, "harmonic_per_cm": {"r²SCAN+rVV10": 927, "rev-vdW-DF2": 912, "PBEsol": 919}}, {"assignment": "symmetric Si–Cl stretch of Cl on Si", "at": "Cl102", "share_percent": 37, "mixed_with": "torsion of OH on Si (23%); skeletal bend at Si on two Cl and two O (22%)", "coupling_percent": 5, "modes": 1, "harmonic_per_cm": {"r²SCAN+rVV10": 535, "rev-vdW-DF2": 517}, "bond_Å": {"r²SCAN+rVV10": 2.017, "rev-vdW-DF2": 2.031, "PBEsol": 2.022}, "force_constant_eV_per_Å2": 16.5}], "strongest_left_out_for_their_coupling": ["symmetric Si–O stretch of O on two Si", "torsion of OH on Si", "skeletal bend at Si on two Cl and two O"], "positions_Å": "Si72 8.27 6.53 13.47; Si74 7.36 1.90 13.60; Si79 11.19 6.70 13.58; O96 8.51 5.21 14.44; H97 7.36 3.77 14.77; O98 7.14 2.84 14.88; O100 11.11 5.46 14.64; Si101 9.77 5.10 15.48; Cl102 9.50 6.40 17.00; Cl103 9.95 3.24 16.23"}, "difference_spectrum": {"about": "r²SCAN+rVV10's harmonic spectrum of the moving groups alone, after the step less before, for a field along the normal, with Gaussian lines 20 cm⁻¹ wide at half height. These are its largest peaks above 1150 cm⁻¹ that come from the bands given, each as the km/mol of one line of the same height. A band that only shifts makes a loss beside a gain, though one of the two can be too low or too weak to be listed. Gases aren't included. Nor are any groups that were held, whose intensities can change by as much or more, as an adsorbate screens or turns them.", "peaks": [{"per_cm": 3745, "mostly": "O–H stretch of hydrogen-bonded OH on Si"}, {"per_cm": 3693, "mostly": "O–H stretch of hydrogen-bonded OH on Si"}], "held_groups": "By PBEsol's forces in fields of ±0.1 V/Å, and with each bond as a local mode, the held bonds' stretches' summed normal intensity goes from 147 to 99 km/mol for 3 O–H."}, "run_times": ["r²SCAN+rVV10 relaxation in VASP, after a rough warm-up in PBEsol, 2 runs (102 to 104 atoms): 347 to 917 s each on 32 vCPUs (AMD EPYC).", "r²SCAN+rVV10 force constants and dipole derivatives by finite differences in VASP, after a rough warm-up in PBEsol, 10 runs (102 to 104 atoms): 1,424 to 5,702 s each on 32 vCPUs (AMD EPYC, Intel Xeon).", "rev-vdW-DF2 relaxation in VASP, after a rough warm-up in PBEsol, 2 runs (102 to 104 atoms): 1,504 to 1,535 s each on 16 vCPUs (AMD EPYC, Intel Xeon).", "rev-vdW-DF2 force constants and dipole derivatives by finite differences in VASP, after a rough warm-up in PBEsol, 9 runs (102 to 104 atoms): 832 to 4,793 s each on 16 vCPUs (AMD EPYC, Intel Xeon).", "PBEsol relaxation in VASP, after a rough warm-up in PBEsol, 2 runs (102 to 104 atoms): 773 to 913 s each on 16 vCPUs (AMD EPYC).", "PBEsol force constants and dipole derivatives by finite differences in VASP, after a rough warm-up in PBEsol, 9 runs (102 to 104 atoms): 355 to 3,057 s each on 16 vCPUs (AMD EPYC, Intel Xeon).", "PBEsol Born charges by perturbation theory in VASP, after a rough warm-up in PBEsol, 2 runs (102 to 104 atoms): 2,149 to 4,380 s each on 16 vCPUs (AMD EPYC).", "PBEsol forces in two fields along the normal in VASP, after a rough warm-up in PBEsol, 2 runs (102 to 104 atoms): 297 to 404 s each on 16 vCPUs (AMD EPYC, Intel Xeon)."]}